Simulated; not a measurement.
{"formula": "ScMn2Ge2", "space_group": "I4/mmm", "property": "optical response and colour of a metal", "method": {"name": "r²SCAN", "program": "dft", "known_error": "In our tests on 21 metals, its reflectance near 633 nm missed the measured one by 4 percentage points in the median, but by 19 to 28 in copper, TiN and AuAl₂, and in an earlier test by 38 in VN."}, "notes": ["The spectrum is that of independent particles, without local fields or spin–orbit coupling. The free electrons' damping isn't calculated, but taken as 0.1 eV. The transitions between bands are smeared by 0.1 eV, and their lifetimes, which would smooth peaks and dips, are left out.", "A reflectance is a flat surface's at normal incidence, and the colour is that of its mirror reflection in daylight. They and ε are means over polarisations. The film is free-standing and has that mean ε, and the sunlight is AM1.5G. The sphere is far smaller than the wavelength, and a value for a range is a mean over photon energy.", "These are the figures of the magnetic order that is given, and can change much with that order. The plasma energy and colour can be far off if the moments are false. Its magnetic order, with its orbitals, has less symmetry than the structure, and so adds to any difference between polarisations. Domains, or warmth, would average that part out.", "The lowest plasmon is taken as the first energy at which ε₁ rises through zero with an ε₂ under 2, or under 5 if that zero is sharp. The strongest peak of energy loss can lie far higher. Over 8 eV ε₁ often grazes zero, so the plasmon can be many eV wide, and another zero could have counted. Its energy hasn't been tested against measurement.", "The remaining notes are on the crystal's structure and ground state.", "r²SCAN can give a metal moments that are too large, or that the real one lacks, and can choose the wrong order.", "r²SCAN's large moments on Mn made several metals' volumes over 5% too large in our tests."], "caution": "The crystal's structure or ground state is in some doubt; see the notes after the results.", "values": {"unscreened_plasma_energy_of_free_electrons_eV": 2.44, "polarisation_of_plasmon_and_onset": "across c", "lowest_plasmon_eV": 16.92, "interband_onset_eV": null, "reflectance_percent": {"450 nm": 47, "550 nm": 49, "633 nm": 46, "650 nm": 46}, "permittivity_at_633_nm": {"ε1": 5.0, "ε2": 17}, "interband_ε2": {"0.5 eV": 44, "0.75 eV": 30, "1 eV": 25, "1.25 eV": 24, "1.5 eV": 23, "2 eV": 17, "3 eV": 13, "5 eV": 10}, "colour_CIELAB": {"L*": 75, "a*": -2, "b*": 1, "C*": 2}, "sunlight_absorbed_by_an_opaque_piece_percent": 49, "daylight_through_a_10_nm_film_percent": 26, "width_of_hyperbolic_range_eV": null, "absorption_of_a_small_sphere_in_water_um2_per_um3": {"400 to 700 nm": 14, "700 to 1350 nm": 5.8}, "mean_interband_ε2_from_800_to_2500_nm": 27}, "structure": {"cell": {"a": 3.897, "c": 10.931}, "sites": [["Sc", "2a", 0, 0, 0], ["Mn", "4d", 0, 0.5, 0.25], ["Ge", "4e", 0, 0, 0.3897]], "relaxed_in": "r²SCAN", "starting_structure": "a calculated one from the Alexandria database"}, "ground_state": {"method": "r²SCAN", "program": "dft", "energy_above_hull_meV_per_atom": 40, "magnetic_order": "antiferromagnetic"}, "notes_on_the_results": {"notes": ["The free electrons' plasma energy is 2.44 eV (2.6 across c and 2.1 along c). The plasmon is given for light polarised across c, where the crystal conducts best. That polarisation's ε₁ first rises through zero at 0.89 eV, but with an ε₂ of 24 that is too damped to count as a plasmon. The lowest zero that is sharp, or has little loss, is the plasmon at 16.92 eV.", "For light polarised across c, the ε₂ of the transitions between bands is already over 1 at 0.3 eV, the lowest energy that is looked at, so no onset is given. A clear window, in which it stays under 1 just above the plasmon, is looked for only where the plasmon lies under 5 eV.", "At 633 nm, by axis, ε is 5.9 + 13i across c and 3.3 + 23i along c. Depending on the polarisation, it reflects 42% across c and 54% along c, a contrast of 12 points.", "The absorption of a small sphere of it in water has no strong, clear peak between 0.5 and 5 eV, but rises to 48 μm² per μm³ by 5 eV. The sphere's plasmon needs ε₁ near −3.5 and a small ε₂.", "From 2.17 eV to 3.18 eV, ε₁ is negative for one polarisation and positive for another, and that is the widest of several such stretches. But to count as hyperbolic it has to be larger in size than ε₂ in both, and no such range is 0.05 eV wide. Within that stretch it comes nearest at 2.96 eV, where ε is 2.3 + 15i across c and −1.8 + 12i along c.", "The order of its spins splits polarisations that the structure makes alike, so its contrast between polarisations and any hyperbolic range may owe something to that order, and aren't given as values.", "The remaining notes are on the crystal's structure and ground state.", "In its magnetic order, a distortion strains the crystal by up to 0.9% and shifts atoms by up to 0.03 Å, which is averaged out in the structure that is given."]}, "run_times": {"this_property": ["r²SCAN single point with independent-particle optics (10 atoms, 600 k-points, 150 bands, k·p interpolation between the k-points, spin-polarised): 2.4 min on 16 vCPUs (AMD EPYC)."]}}